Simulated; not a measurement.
{"formula": "Cs2Dy2US6", "space_group": "C2/m", "property": "Bader charges", "method": {"name": "r²SCAN+rVV10, with Bader's analysis of the density", "program": "our DFT code", "known_error": "In our tests on ten compounds of lanthanides with 4f in the core, our DFT code's charge on the lanthanide was 0.03 to 0.08 e higher than VASP's, and no other element's differed by more."}, "notes": ["A Bader charge is not an oxidation state: in a salt it's usually smaller, and in an alloy it also counts how the atoms share the space.", "Our own script averages the atoms' charges, and gives any maximum of the density on a bond between two like atoms of a non-metal or metalloid to those atoms.", "The values leave out spin–orbit coupling.", "The remaining notes are on the crystal's structure and ground state.", "Dy is calculated as trivalent, with its 4f electrons held in the core, so their moment and levels are left out. Its PAW file is pslibrary's, regenerated with an added f projector that was set by agreement with VASP.", "A partly filled 5f shell has several states in r²SCAN, and a calculation can end in one that is up to 0.1 eV per atom above the lowest, with another gap and another ranking of the magnetic orders.", "The ground state's moments on uranium are the spins alone, without the orbital moments that spin–orbit coupling brings. The real moments on uranium, and their order, may be quite different, or they may vanish.", "r²SCAN puts the filled 5f levels of uranium too high and the empty ones too low, so the real gap may be much wider than r²SCAN's.", "The ground state's values with spin–orbit coupling are our DFT code's without it, plus the changes that VASP finds in r²SCAN, since our DFT code can't add it with our PAW files that hold 4f electrons in the core.", "r²SCAN+rVV10 can choose the wrong magnetic order, or give one to a crystal that really has none."], "caution": "The crystal's structure or ground state is in some doubt; see the notes after the results.", "structure": {"cell": {"a": 6.945, "b": 12.071, "c": 8.494, "beta": 106.17}, "sites": [["Cs", "4g", 0, 0.1681, 0], ["Dy", "4h", 0, 0.3333, 0.5], ["U", "2c", 0, 0, 0.5], ["S", "4i", 0.2693, 0, 0.3218], ["S", "8j", 0.2253, 0.1659, 0.6786]], "relaxed_in": "r²SCAN+rVV10", "starting_structure": "a calculated one from the Alexandria database"}, "values": {"mean_charges_e": {"Cs": 0.82, "Dy": 1.96, "U": 2.14, "S": -1.28}, "mean_basin_volumes_Å3": {"Cs": 37.4, "Dy": 15.8, "U": 19.6, "S": 33.0}}, "ground_state": {"method": "r²SCAN+rVV10", "program": "our DFT code", "energy_above_hull_meV_per_atom": 0, "magnetic_order_without_4f_moments": "antiferromagnetic"}, "notes_on_the_results": {"notes": ["The basins leave out 5% of the cell, where the density is under 0.001 electrons per bohr³.", "The remaining notes are on the crystal's structure and ground state.", "In its magnetic order, a distortion strains the crystal by up to 0.3%, which is averaged out in the structure that is given."]}, "run_times": {"this_property": ["Our DFT code, r²SCAN+rVV10 single point with Bader charges (22 atoms, 64 k-points, spin-polarised): 8.2 min on 16 vCPUs (Intel Xeon)."]}}